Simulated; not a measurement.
{"formula": "Nb3GaC", "space_group": "Cmcm", "property": "dilute substitutional solute", "of": {"solute": "Se"}, "method": {"name": "r²SCAN supercell, relaxed in a fixed cell and corrected for its strain", "program": "dft", "known_error": "In pure non-magnetic metals, plain r²SCAN missed 22 measured heats of solution by 0.13 eV on average and up to 0.5, 32 changes of volume by 0.6 Å³ and up to 3.8, with transition metals' the worst, and 18 bindings with a vacancy by 0.07 eV and up to 0.2, and all three heats at saturation were 0.3 to 0.7 eV too high; no compound was checked."}, "notes": ["One atom of Se took the place of one of Ga or C or Nb in a supercell of 60 atoms that repeats every 9.9 Å, and the atoms were relaxed in the fixed cell. Each of four unlike sites was calculated.", "An element's sites are numbered in the order in which the structure lists them."], "values": {"replaces": "Ga", "heat_of_solution_from_its_element_eV": -1.31, "chemical_potential_of_the_replaced_atom_for_that_heat_from_its_element_eV": -1.14, "heat_of_solution_at_saturation_eV": 0.5, "change_of_volume_Å3_per_solute_atom": -1.0}, "structure": {"cell": {"a": 3.293, "b": 10.716, "c": 8.425}, "sites": [["Nb", "4c", 0, 0.0502, 0.25], ["Nb", "8f", 0, 0.3684, 0.0515], ["Ga", "4c", 0, 0.7444, 0.25], ["C", "4a", 0, 0, 0]], "relaxed_in": "r²SCAN", "starting_structure": "a calculated one from the Open Quantum Materials Database"}, "ground_state": {"method": "r²SCAN", "program": "dft", "energy_above_hull_meV_per_atom": 0, "magnetic_order": "none"}, "notes_on_the_results": {"notes": ["Its heat of solution on Ga is −1.31 eV, counted from trigonal Se (space group P3_121), so dissolving it gives off heat. That is for the growth of the host that favours the solute most, with a chemical potential, counted from the element at 0 K, of −1.14 eV for Ga, in equilibrium with elemental Nb and solid Nb₂C from the Materials Project. The heat would be 0.72 eV on C, 3.30 eV on Nb2 and 3.55 eV on Nb1, in the growth that favours each. So those differences needn't be site preferences. The Se prefers the site of Ga to that of C by 2.04 eV where the host is grown poorest in Ga, the site of Ga to that of C by 2.02 eV where it is poorest in C, and the site of Ga to that of C by 2.22 eV where it is poorest in Nb. At saturation the heat on Ga is 0.50 eV, with chemical potentials, counted from the elements at 0 K, of −1.76 eV for Se and −1.08 eV for Ga, in equilibrium with solid Nb₂C from the Materials Project, solid Nb₃Se₄ from the Materials Project and solid Nb₂Se from the Materials Project. The higher the heat at saturation, the less dissolves.", "With the Se on Ga, relaxing moves the nearest atoms: 8 Nb by 0.02 Å inwards on average. The Se ends 0.03 Å off the site, and as nearest neighbours has 8 Nb at 2.62 to 2.79 Å. By the cell's stress and the host's bulk modulus, each atom of Se would shrink the crystal by 1.0 Å³, or 7% of a mean atom's volume. This state has no moments, and no run started with one on the solute.", "On C the Se would change the volume by +15.0 Å³, and has 6 Nb at 2.40 to 2.43 Å. On Nb2 it would change the volume by +5.6 Å³, ends 0.74 Å off the site, and has 3 Ga at 2.41 to 2.83 Å, 4 Nb at 2.65 to 2.85 Å and 2 C at 2.71 Å. On Nb1 it would change the volume by +6.7 Å³, ends 0.80 Å off the site, and has 1 Ga at 2.49 Å, 2 C at 2.49 Å and 5 Nb at 2.58 to 2.78 Å.", "No site between the atoms was calculated. Each cell was relaxed again after the Se had been pushed 0.3 Å off its place, so that no symmetry could hold it. That lowered the cell's energy by 0.37 eV for the lone Se on Nb1, and the results above are for that form. A lower form may still have been missed. Zero-point motion and the entropy of vibrations are left out."]}, "run_times": {"this_property": ["Choice of a supercell: 2 s on 16 vCPUs (AMD EPYC).", "r²SCAN single point, 13 runs: from 14 s (10 atoms, 1,080 k-points) to 5.3 min (60 atoms, 180 k-points) on 16 vCPUs, summing to 26 min.", "r²SCAN relaxation in a fixed cell, 13 runs (60 atoms, 3×3×3 k-mesh): from 47 s to 2.1 min (both of those: 6 steps) on 16 vCPUs, summing to 18 min.", "Together these used 12 vCPU-hours.", "Its runs, timed or not, include those on the perfect crystal, but not any shared ones behind its elements' energies and its competing phases."]}}